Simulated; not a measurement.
{"formula": "Li5RuO6", "space_group": "C2/m", "property": "Mössbauer parameters", "of": {"nucleus": "99Ru"}, "method": {"name": "r²SCAN", "program": "dft", "known_error": "In our tests its isomer shifts missed 11 measured ones by 0.06 mm/s on average, of a range of 1.9."}, "notes": ["The parameters are for atoms at rest. Velocities are for the γ ray of 89.4 keV. The coupling is eQVzz, for the excited level's tabulated quadrupole moment Q of +231 mb (Stone, IAEA, INDC(NDS)-0833, 2021).", "The hyperfine field rests on the calculated magnetic order, leaves out its orbital and dipolar parts, which can be as large, and isn't given as a value. In our tests on two oxides, with parallel spins, it was 0.9 and 2.9 times the measured one.", "The isomer shift is against Ru metal, from the density at the nucleus by a straight line that is fitted to the measured shifts of 11 sites. Four of those are complex ions, which we calculated in salts of our own choice. We haven't compared this nucleus's calculated couplings with measured ones.", "The gradients are those of the magnetic state, whose order, uneven filling of the orbitals or slight distortion can give a site a gradient or an asymmetry that the structure's symmetry forbids.", "The gradient at Ru depends on how its open d shell is filled, which spin–orbit coupling, left out here, can change. In our tests on four salts of Fe with nearly degenerate d orbitals, the splittings were mostly 1.6 to 3 times too large.", "The remaining notes are on the crystal's structure and ground state.", "Without a U, r²SCAN can turn an insulating oxide or halide with moments into a metal.", "r²SCAN can give a metal moments that are too large, or that the real one lacks, and can choose the wrong order."], "caution": "The crystal's structure or ground state is in some doubt; see the notes after the results.", "structure": {"cell": {"a": 4.99, "b": 8.645, "c": 4.954, "beta": 109.77}, "sites": [["Li", "2a", 0, 0, 0], ["Li", "4g", 0, 0.3221, 0], ["Li", "4h", 0, 0.1681, 0.5], ["Ru", "2d", 0, 0.5, 0.5], ["O", "4i", 0.2708, 0, 0.7302], ["O", "8j", 0.2335, 0.345, 0.7359]], "relaxed_in": "r²SCAN", "starting_structure": "a calculated one from the Open Quantum Materials Database"}, "values": {"sites": {"Ru": {"isomer_shift_mm_per_s": 0.55, "quadrupole_coupling_mm_per_s": -0.17, "Vzz_1e21_V_per_m2": -2.14, "asymmetry": 0.54, "Vzz_axis": "at 89° to its shortest bond (to O)", "contact_hyperfine_field_T": null}}}, "ground_state": {"method": "r²SCAN", "program": "dft", "energy_above_hull_meV_per_atom": 11, "magnetic_order": "ferromagnetic"}, "notes_on_the_results": {"notes": ["At Ru the calculation gives a contact hyperfine field of −20.6 T, counted as positive along the crystal's net spin moment.", "By Löwdin's projections, Ru's d orbitals hold 5.88 electrons, and dxy + dx²−y² − (dxz + dyz)/2 − dz² is −0.08, with z along the axis of Vzz. These counts move charge from anions to cations, so they compare only between sites with like neighbours, and to about 0.03 electron. A positive imbalance makes Vzz more positive, but uneven p orbitals, which aren't counted, often outweigh it.", "The remaining notes are on the crystal's structure and ground state.", "The ground state leaves out spin–orbit coupling, which is strong on Ru, and can change or remove the moments, and with them the order and any gap."]}, "run_times": {"this_property": ["r²SCAN single point with electric field gradients, 2 runs (12 atoms, spin-polarised): 59 s (10×10×10 k-mesh) and 1.7 min (13×13×13 k-mesh) on 16 vCPUs (Intel Xeon).", "r²SCAN single point (12 atoms, 960 k-points, spin-polarised): 56 s on 16 vCPUs (Intel Xeon).", "Together these used 58 vCPU-minutes."]}}